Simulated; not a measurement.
{"formula": "Nb2Rh3Zn", "space_group": "P4/mmm", "property": "orbital make-up of the electronic states", "method": {"name": "r²SCAN, with Löwdin's projections of the states", "program": "our DFT code", "known_error": "In our tests on 61 crystals, our DFT code and VASP agreed within 0.05 eV on a centre and 1 point on a share nine times in ten, but another choice of orbitals often changes a share by 10 to 60% of itself, and typically moves a centre by 0.1 eV, or by 0.3 for an early metal's d and 0.7 for a metal's p."}, "notes": ["Our DFT code projects the states on free atoms' orbitals, made orthogonal by Löwdin's method, and our own script averages over energy, so counts and shares are approximate.", "A shell's centre is the mean energy of the middle 80% of its filled states, over all its element's atoms, and its marks are the means around their 10% and 90% points. Its count includes its share of the bonds, so a formally empty shell has one too.", "In our tests against measurement (in arXiv:1505.05245 and arXiv:2007.11150), r²SCAN put the d states of Zn and Cd 1.6 to 3.2 eV too high.", "Energies are from the Fermi level, and states are counted down to −12 eV, or −17 for Nb 4d and Zn 3d. A shell may have gaps between its marks, so its centre is a mean and needn't be a level. Weight in a distant band can pull a mark far out, and the centre too.", "Densities of states are of both spins, and are converged to about 5%, except beside narrow peaks and in dips. Those at the Fermi level are averaged over about 0.1 eV, so beside a steep edge they take in its tail.", "The rest of the states lies in shells that aren't named, such as most elements' outer s, or in no orbital, as between the atoms. Most metals' empty p shells aren't projected on, so their neighbours' counts and shares take in part of that weight."], "structure": {"cell": {"a": 2.903, "c": 10.613}, "sites": [["Nb", "2g", 0, 0, 0.1789], ["Rh", "1c", 0.5, 0.5, 0], ["Rh", "2h", 0.5, 0.5, 0.3481], ["Zn", "1b", 0, 0, 0.5]], "relaxed_in": "r²SCAN", "starting_structure": "a calculated one from the Alexandria database"}, "values": {"filled_shells": {"Nb 4d": {"electrons_per_atom": 4.1, "centre_eV": -2.58, "lower_mark_eV": -4.7, "upper_mark_eV": -0.3}, "Rh 4d": {"electrons_per_atom": 8.3, "centre_eV": -2.81, "lower_mark_eV": -4.7, "upper_mark_eV": -1.1}, "Zn 3d": {"electrons_per_atom": 10.0, "centre_eV": -7.07, "lower_mark_eV": -7.4, "upper_mark_eV": -6.1}}, "states_at_the_fermi_level_per_eV_per_atom": 0.74, "mean_states_per_eV_per_atom_in_ranges_from_the_fermi_level": {"−1.5 to 0 eV": 0.88, "−0.3 to 0 eV": 0.82, "0 to 0.3 eV": 0.71, "0 to 1.5 eV": 0.59}, "shares_at_the_fermi_level_percent": {"Nb 4d": 52, "Rh 4d": 33, "the rest": 15}, "states_at_the_fermi_level_per_eV_per_atom_of_its_element": {"Nb 4d": 1.14, "Rh 4d": 0.49, "Zn 3d": 0.014}}, "ground_state": {"method": "r²SCAN", "program": "our DFT code", "energy_above_hull_meV_per_atom": 69, "magnetic_order": "none"}, "notes_on_the_results": {"notes": ["Within 1.5 eV of the Fermi level the density of states, per eV and atom and averaged over about 0.1 eV, is highest (1.31) at the lower end of that range. Within 1.5 eV of the Fermi level it is lowest (0.46) at +1.20 eV."]}, "run_times": {"this_property": ["Our DFT code, r²SCAN single point with density of states (6 atoms, 576 k-points, 3,703-point k-mesh for the density of states): 41 s on 4 vCPUs (Intel Xeon)."]}}